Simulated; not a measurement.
{"material": "amorphous Al₀.₆Sc₀.₄O₁.₅ on InGaAs₂", "family": "amorphous insulators on silicon, germanium and other cubic channels", "design": {"channel": "InGaAs2", "host": "Al", "guest": "Sc", "share": 0.4, "nitrogen": 0}, "what": "one periodic stack of amorphous Al₀.₆Sc₀.₄O₁.₅ and InGaAs₂(001), with two interfaces", "formula": "Al38Ga24In24Sc26As40O108", "method": "A stack is periodic, with two abrupt interfaces on InGaAs₂(001), and has no native oxide, interlayer, hydrogen or fixed charge. Both of the channel's faces end in Ga and In. The insulator has just enough extra anions to take the electrons of the faces' cut bonds. The channel is an unstrained, ordered cell of eight atoms, and not a random alloy. The insulator was melted and quenched between the faces by the learned potential PET-MAD, with every mass set to 25 u, under restraints that keep the channel whole, its back bonds free of anions, the anions apart and the film unpolarised. Then r²SCAN relaxed it for up to about eight steps at one k-point, with the channel's inner planes held, and lined up the two sides by the potentials at their atoms. The insulator's edges are medians over 6 cells of the glass alone, which PET-MAD quenched and r²SCAN relaxed. They are from PBE0 with 1/ε∞ of exact exchange, in one snapshot of PET-MAD's zero-point and 300 K vibrations. The channel's edges are HSE06's at r²SCAN's lattice, with the valence edge raised as spin–orbit coupling raises r²SCAN's. The code is our DFT code, but for the channel's lattice and spin–orbit shift and the glass's ε∞, which are VASP's.", "check_against_measurements": {"summary": "This method failed its check, against internal photoemission from one group on 12 channels and photoemission from seven groups on silicon. Between channels, a change in the insulator's conduction edge over the channel's valence edge was 0.68 eV off (root mean square), where 0.5 was allowed and predicting no change gives 0.70. A change of insulator was 0.69 eV off for electrons, against 0.64, and 0.87 for holes, against 0.92. Without silica, both were about twice as far off as predicting no change. Against internal photoemission, the conduction edges of insulators other than silica lay 0.5 eV too low on silicon, on average, and 0.5 eV too high on germanium. Barriers for holes were 0.7 eV too high on average, and Al₂O₃'s and HfO₂'s on silicon 0.9 to 2.3 eV too high. Nine of the alloy channels weren't compared, SiGe among them. The channel's gap, which the barrier for electrons subtracts, is unchecked, as are the density, the permittivity and the bonds.", "properties": {}}, "caveats": ["The potential feels no long-range field, and it sets where the ions near the interface end up, and so the interface's dipole. Melting eight pairs again in r²SCAN moved their mean barriers by up to 0.7 eV, and the standard errors leave that out.", "A stack has a gap if r²SCAN gives it over 0.3 eV at its one k-point. The others are averaged in, and the mean is unsound if they are the majority.", "By our own rule, a cell is partly crystallised if its cations' strongest Bragg peak is over half a perfect crystal's. Glassy ones have 0.15 to 0.4 of it, and some lie between.", "The hybrid's gaps of these glasses can miss those of real films by about 2 eV either way. Silica's is 9.9 eV against a measured 8.9 (Afanas'ev and Stesmans, 2000)."], "against_photoemission": "This very pair wasn't compared. In the check's Al₂O₃ on InGaAs₂, the insulator's conduction edge over the channel's valence edge is 0.27 eV below one group's measured value, and the barrier for holes is 1.33 eV above what follows from that group's gap of the insulator. This design may miss by another amount.", "this_stack": {"electron_barrier_ev": 3.057, "hole_barrier_ev": 2.942, "r2scan_gap_at_one_k_point_ev": 1.401}, "mean_of_all_stacks": {"electron_barrier_ev": 2.915, "hole_barrier_ev": 3.08, "percent_with_a_gap": 100.0}, "partly_crystallised": false, "strongest_bragg_peak_of_the_cations": 0.162, "mean_atom_of_the_channel_faces": {"bonds_to_insulator_anions": 2.188, "bonds_to_insulator_cations": 0.5, "bonds_along_the_face": 0.0, "share_with_under_four_bonds": 0.125}, "largest_force_left_ev_angstrom": 0.145, "quench_ps": 13.8, "structure_from_learned_potential": {"lattice_angstrom": [[11.782, 0.0, 0.0], [0.0, 11.782, 0.0], [0.0, 0.0, 32.563]], "sites_fractional": [["Ga", 0.0173, 0.9791, 0.4507], ["In", 0.2188, 0.2157, 0.4563], ["Ga", 0.9911, 0.4822, 0.4523], ["In", 0.2648, 0.8046, 0.4597], ["Ga", 0.5381, 0.05, 0.4505], ["In", 0.7672, 0.2866, 0.4392], ["Ga", 0.5166, 0.5372, 0.4767], ["In", 0.7811, 0.8002, 0.4521], ["As", 0.1212, 0.3731, 0.4093], ["As", 0.3867, 0.138, 0.4088], ["As", 0.1248, 0.8719, 0.4008], ["As", 0.3956, 0.6433, 0.4185], ["As", 0.5993, 0.3956, 0.4093], ["As", 0.9062, 0.1375, 0.4057], ["As", 0.6202, 0.8899, 0.4076], ["As", 0.8818, 0.6294, 0.4093], ["Ga", 0.0071, 0.2578, 0.3596], ["In", 0.2596, 0.0091, 0.3605], ["Ga", 0.9989, 0.7452, 0.3603], ["In", 0.2642, 0.5121, 0.367], ["Ga", 0.5049, 0.2601, 0.3621], ["In", 0.7613, 0.0138, 0.3628], ["Ga", 0.506, 0.7506, 0.3651], ["In", 0.7467, 0.5023, 0.3626], ["As", 0.1151, 0.125, 0.3166], ["As", 0.385, 0.375, 0.3166], ["As", 0.1151, 0.625, 0.3166], ["As", 0.385, 0.875, 0.3166], ["As", 0.6151, 0.125, 0.3166], ["As", 0.885, 0.375, 0.3166], ["As", 0.6151, 0.625, 0.3166], ["As", 0.885, 0.875, 0.3166], ["Ga", 0.0, 0.0, 0.2714], ["In", 0.25, 0.25, 0.2714], ["Ga", 0.0, 0.5, 0.2714], ["In", 0.25, 0.75, 0.2714], ["Ga", 0.5, 0.0, 0.2714], ["In", 0.75, 0.25, 0.2714], ["Ga", 0.5, 0.5, 0.2714], ["In", 0.75, 0.75, 0.2714], ["As", 0.1151, 0.375, 0.2261], ["As", 0.385, 0.125, 0.2261], ["As", 0.1151, 0.875, 0.2261], ["As", 0.385, 0.625, 0.2261], ["As", 0.6151, 0.375, 0.2261], ["As", 0.885, 0.125, 0.2261], ["As", 0.6151, 0.875, 0.2261], ["As", 0.885, 0.625, 0.2261], ["Ga", 0.0, 0.25, 0.1809], ["In", 0.25, 0.0, 0.1809], ["Ga", 0.0, 0.75, 0.1809], ["In", 0.25, 0.5, 0.1809], ["Ga", 0.5, 0.25, 0.1809], ["In", 0.75, 0.0, 0.1809], ["Ga", 0.5, 0.75, 0.1809], ["In", 0.75, 0.5, 0.1809], ["As", 0.1151, 0.125, 0.1357], ["As", 0.385, 0.375, 0.1357], ["As", 0.1151, 0.625, 0.1357], ["As", 0.385, 0.875, 0.1357], ["As", 0.6151, 0.125, 0.1357], ["As", 0.885, 0.375, 0.1357], ["As", 0.6151, 0.625, 0.1357], ["As", 0.885, 0.875, 0.1357], ["Ga", 0.0036, 0.9956, 0.0916], ["In", 0.2572, 0.2431, 0.091], ["Ga", 0.9953, 0.5035, 0.0916], ["In", 0.2649, 0.7349, 0.0882], ["Ga", 0.5006, 0.0031, 0.0898], ["In", 0.7478, 0.2541, 0.0909], ["Ga", 0.497, 0.5038, 0.0878], ["In", 0.75, 0.7491, 0.0873], ["As", 0.119, 0.3776, 0.0516], ["As", 0.3779, 0.1135, 0.0414], ["As", 0.1253, 0.8685, 0.0456], ["As", 0.4002, 0.6249, 0.0358], ["As", 0.6238, 0.3841, 0.0437], ["As", 0.8861, 0.1224, 0.0498], ["As", 0.6309, 0.8999, 0.0432], ["As", 0.8836, 0.6177, 0.0407], ["Ga", 0.0139, 0.2406, 0.0121], ["In", 0.2488, 0.9729, 0.9905], ["Ga", 0.0359, 0.7239, 0.0029], ["In", 0.2441, 0.4937, 0.0018], ["Ga", 0.5213, 0.231, 0.0084], ["In", 0.7684, 0.0249, 0.9916], ["Ga", 0.5163, 0.8443, 0.9854], ["In", 0.7591, 0.4909, 0.987], ["O", 0.6647, 0.7102, 0.6539], ["O", 0.8972, 0.0473, 0.9504], ["O", 0.2477, 0.3156, 0.5086], ["O", 0.7292, 0.8425, 0.8364], ["Sc", 0.8388, 0.8246, 0.7402], ["O", 0.1022, 0.5366, 0.6144], ["O", 0.8608, 0.6717, 0.818], ["O", 0.7202, 0.2503, 0.8276], ["Sc", 0.8805, 0.3433, 0.5387], ["Al", 0.1613, 0.2794, 0.5532], ["Al", 0.7805, 0.0776, 0.4906], ["O", 0.1755, 0.894, 0.7894], ["Sc", 0.6118, 0.3669, 0.8054], ["O", 0.0582, 0.1337, 0.8158], ["Al", 0.0383, 0.0707, 0.9415], ["O", 0.4204, 0.1338, 0.6554], ["O", 0.8121, 0.8835, 0.6842], ["Sc", 0.5332, 0.9991, 0.5544], ["O", 0.0603, 0.6894, 0.5615], ["Al", 0.2235, 0.6206, 0.7064], ["Al", 0.3266, 0.6721, 0.5319], ["O", 0.4652, 0.6631, 0.7401], ["Al", 0.0313, 0.5346, 0.5636], ["Sc", 0.3842, 0.8189, 0.7465], ["O", 0.5897, 0.7182, 0.8048], ["Al", 0.1214, 0.7735, 0.7623], ["Al", 0.9381, 0.3354, 0.7321], ["O", 0.3781, 0.1289, 0.7489], ["O", 0.6598, 0.357, 0.7486], ["Sc", 0.8159, 0.8757, 0.5432], ["O", 0.5926, 0.8352, 0.5755], ["Al", 0.891, 0.3631, 0.9208], ["Sc", 0.023, 0.8274, 0.5957], ["O", 0.5892, 0.6611, 0.8806], ["Sc", 0.6121, 0.4991, 0.8921], ["Al", 0.7025, 0.6845, 0.8413], ["Al", 0.5887, 0.9757, 0.7179], ["Al", 0.0289, 0.6097, 0.6558], ["O", 0.1146, 0.0796, 0.4796], ["Al", 0.0963, 0.999, 0.5288], ["O", 0.4777, 0.4947, 0.8067], ["O", 0.2838, 0.5326, 0.7441], ["Sc", 0.7376, 0.2046, 0.728], ["O", 0.0881, 0.5735, 0.7025], ["Sc", 0.3618, 0.3862, 0.8323], ["Al", 0.5659, 0.1344, 0.6465], ["O", 0.2219, 0.4919, 0.8348], ["O", 0.3402, 0.715, 0.8133], ["Al", 0.8589, 0.0009, 0.6571], ["O", 0.0246, 0.2799, 0.6913], ["O", 0.256, 0.3595, 0.9532], ["O", 0.8301, 0.0691, 0.8533], ["O", 0.8465, 0.1854, 0.5192], ["O", 0.9991, 0.9758, 0.6376], ["O", 0.4764, 0.2634, 0.8133], ["O", 0.6512, 0.573, 0.948], ["O", 0.8945, 0.9354, 0.7868], ["Al", 0.8975, 0.2545, 0.6602], ["O", 0.2492, 0.3225, 0.7839], ["Sc", 0.1116, 0.9039, 0.6825], ["Al", 0.4652, 0.639, 0.798], ["Sc", 0.7772, 0.6239, 0.613], ["O", 0.0149, 0.8322, 0.732], ["Al", 0.381, 0.3349, 0.9205], ["Al", 0.061, 0.7178, 0.5076], ["O", 0.8695, 0.404, 0.479], ["O", 0.1153, 0.5951, 0.9757], ["O", 0.7181, 0.3385, 0.5598], ["Sc", 0.0429, 0.0118, 0.7737], ["O", 0.9971, 0.3062, 0.9571], ["O", 0.1076, 0.6521, 0.792], ["Al", 0.8526, 0.9284, 0.8389], ["O", 0.8284, 0.3485, 0.6943], ["O", 0.7105, 0.0138, 0.5329], ["Sc", 0.4642, 0.0964, 0.8003], ["Al", 0.5741, 0.3663, 0.7041], ["O", 0.1113, 0.1387, 0.5559], ["O", 0.9295, 0.3272, 0.8718], ["O", 0.3004, 0.2793, 0.8792], ["Al", 0.6366, 0.2348, 0.9375], ["O", 0.0925, 0.8711, 0.4948], ["O", 0.3806, 0.8822, 0.9667], ["O", 0.4589, 0.4327, 0.8908], ["O", 0.8878, 0.5824, 0.6507], ["O", 0.3136, 0.7332, 0.5843], ["O", 0.7945, 0.6904, 0.8929], ["O", 0.9063, 0.2071, 0.607], ["O", 0.8827, 0.2271, 0.7639], ["Sc", 0.1966, 0.1699, 0.8497], ["Al", 0.6276, 0.4481, 0.5434], ["O", 0.1096, 0.1625, 0.9045], ["Sc", 0.2926, 0.1212, 0.6153], ["Sc", 0.2627, 0.5916, 0.612], ["O", 0.3767, 0.9963, 0.5833], ["O", 0.1618, 0.9222, 0.572], ["Al", 0.6866, 0.119, 0.8521], ["O", 0.2931, 0.2884, 0.5822], ["Al", 0.0782, 0.8381, 0.9074], ["Sc", 0.6845, 0.866, 0.6309], ["O", 0.6348, 0.8235, 0.9512], ["O", 0.4739, 0.6517, 0.517], ["O", 0.6138, 0.9976, 0.6648], ["Al", 0.3493, 0.3853, 0.5428], ["Sc", 0.8341, 0.5421, 0.7832], ["O", 0.1235, 0.1484, 0.9817], ["Al", 0.3523, 0.0691, 0.6988], ["O", 0.0841, 0.7546, 0.6469], ["O", 0.9623, 0.9794, 0.5576], ["Sc", 0.1927, 0.6517, 0.8445], ["O", 0.8393, 0.1286, 0.6819], ["O", 0.4923, 0.2832, 0.9531], ["O", 0.9029, 0.5049, 0.9405], ["O", 0.0501, 0.3804, 0.5542], ["O", 0.7062, 0.5138, 0.8309], ["Al", 0.6068, 0.8763, 0.8031], ["O", 0.2298, 0.7655, 0.7226], ["O", 0.4829, 0.0343, 0.5009], ["O", 0.1254, 0.1569, 0.6318], ["O", 0.7816, 0.652, 0.74], ["O", 0.4476, 0.9037, 0.7956], ["Al", 0.1223, 0.1683, 0.6859], ["O", 0.3151, 0.0559, 0.8379], ["O", 0.2479, 0.9962, 0.6688], ["O", 0.6511, 0.1596, 0.9844], ["O", 0.3289, 0.582, 0.6697], ["O", 0.5899, 0.1307, 0.5929], ["O", 0.4401, 0.9412, 0.7119], ["O", 0.6672, 0.5159, 0.4949], ["Sc", 0.8977, 0.218, 0.8279], ["Al", 0.5924, 0.7071, 0.5453], ["Sc", 0.8243, 0.5979, 0.5083], ["O", 0.3424, 0.8328, 0.5169], ["O", 0.8753, 0.5274, 0.562], ["O", 0.7828, 0.0002, 0.6099], ["O", 0.074, 0.0533, 0.7165], ["Al", 0.3277, 0.2702, 0.7413], ["Al", 0.0194, 0.0952, 0.5988], ["O", 0.2543, 0.2149, 0.699], ["Sc", 0.2989, 0.8884, 0.8333], ["O", 0.1986, 0.8063, 0.8764], ["O", 0.3055, 0.5254, 0.5571], ["Al", 0.014, 0.6015, 0.935], ["O", 0.428, 0.369, 0.7205], ["O", 0.7397, 0.349, 0.9342], ["O", 0.6511, 0.8637, 0.7472], ["O", 0.1241, 0.9497, 0.9393], ["O", 0.6754, 0.1314, 0.4581], ["O", 0.6158, 0.0988, 0.745], ["Al", 0.6715, 0.7065, 0.9236], ["O", 0.9618, 0.8527, 0.8692], ["O", 0.4878, 0.4127, 0.5238], ["Sc", 0.7519, 0.1456, 0.5752], ["O", 0.561, 0.5131, 0.6932], ["O", 0.837, 0.7799, 0.594], ["Sc", 0.6346, 0.6609, 0.7101], ["O", 0.7058, 0.7454, 0.5116], ["O", 0.2074, 0.6696, 0.4969], ["O", 0.0407, 0.6297, 0.8824], ["O", 0.9079, 0.7532, 0.5037], ["Sc", 0.1519, 0.4752, 0.7782], ["Al", 0.4147, 0.5235, 0.7132], ["Al", 0.3018, 0.8767, 0.5666], ["O", 0.6056, 0.0216, 0.8237], ["O", 0.6228, 0.1468, 0.8976], ["Al", 0.9196, 0.7062, 0.8655], ["O", 0.0014, 0.7528, 0.9466], ["O", 0.8649, 0.96, 0.4737], ["O", 0.0118, 0.5662, 0.5], ["Al", 0.1405, 0.2647, 0.9428], ["O", 0.9746, 0.4425, 0.7678], ["O", 0.6193, 0.2504, 0.6748], ["O", 0.6403, 0.5803, 0.572]]}, "structure_after_r2scan": {"lattice_angstrom": [[11.782, 0.0, 0.0], [0.0, 11.782, 0.0], [0.0, 0.0, 32.563]], "sites_fractional": [["Ga", 0.9898, 0.998, 0.4428], ["In", 0.2056, 0.1943, 0.4593], ["Ga", 0.9739, 0.4626, 0.454], ["In", 0.238, 0.7905, 0.466], ["Ga", 0.5224, 0.0347, 0.4507], ["In", 0.7432, 0.2731, 0.4437], ["Ga", 0.5122, 0.5415, 0.4695], ["In", 0.7779, 0.7821, 0.4553], ["As", 0.1154, 0.3616, 0.4122], ["As", 0.3774, 0.1327, 0.4095], ["As", 0.1133, 0.869, 0.404], ["As", 0.3866, 0.6479, 0.4176], ["As", 0.5897, 0.3884, 0.408], ["As", 0.8871, 0.1424, 0.4027], ["As", 0.6165, 0.8767, 0.4097], ["As", 0.8802, 0.62, 0.4096], ["Ga", 0.0062, 0.2568, 0.3595], ["In", 0.252, 0.0006, 0.362], ["Ga", 0.9964, 0.7427, 0.3612], ["In", 0.2581, 0.5059, 0.3685], ["Ga", 0.4973, 0.2526, 0.3616], ["In", 0.7503, 0.0019, 0.363], ["Ga", 0.5022, 0.7494, 0.3642], ["In", 0.7425, 0.497, 0.3629], ["As", 0.1151, 0.125, 0.3166], ["As", 0.385, 0.375, 0.3166], ["As", 0.1151, 0.625, 0.3166], ["As", 0.385, 0.875, 0.3166], ["As", 0.6151, 0.125, 0.3166], ["As", 0.885, 0.375, 0.3166], ["As", 0.6151, 0.625, 0.3166], ["As", 0.885, 0.875, 0.3166], ["Ga", 0.0, 0.0, 0.2714], ["In", 0.25, 0.25, 0.2714], ["Ga", 0.0, 0.5, 0.2714], ["In", 0.25, 0.75, 0.2714], ["Ga", 0.5, 0.0, 0.2714], ["In", 0.75, 0.25, 0.2714], ["Ga", 0.5, 0.5, 0.2714], ["In", 0.75, 0.75, 0.2714], ["As", 0.1151, 0.375, 0.2261], ["As", 0.385, 0.125, 0.2261], ["As", 0.1151, 0.875, 0.2261], ["As", 0.385, 0.625, 0.2261], ["As", 0.6151, 0.375, 0.2261], ["As", 0.885, 0.125, 0.2261], ["As", 0.6151, 0.875, 0.2261], ["As", 0.885, 0.625, 0.2261], ["Ga", 0.0, 0.25, 0.1809], ["In", 0.25, 0.0, 0.1809], ["Ga", 0.0, 0.75, 0.1809], ["In", 0.25, 0.5, 0.1809], ["Ga", 0.5, 0.25, 0.1809], ["In", 0.75, 0.0, 0.1809], ["Ga", 0.5, 0.75, 0.1809], ["In", 0.75, 0.5, 0.1809], ["As", 0.1151, 0.125, 0.1357], ["As", 0.385, 0.375, 0.1357], ["As", 0.1151, 0.625, 0.1357], ["As", 0.385, 0.875, 0.1357], ["As", 0.6151, 0.125, 0.1357], ["As", 0.885, 0.375, 0.1357], ["As", 0.6151, 0.625, 0.1357], ["As", 0.885, 0.875, 0.1357], ["Ga", 0.003, 0.9956, 0.0911], ["In", 0.2579, 0.2418, 0.0907], ["Ga", 0.996, 0.5003, 0.091], ["In", 0.2604, 0.7396, 0.0873], ["Ga", 0.501, 0.0008, 0.0894], ["In", 0.7527, 0.2493, 0.0907], ["Ga", 0.4974, 0.5055, 0.0876], ["In", 0.7471, 0.7514, 0.0876], ["As", 0.1174, 0.3716, 0.05], ["As", 0.371, 0.1048, 0.042], ["As", 0.1151, 0.8655, 0.0439], ["As", 0.3951, 0.6267, 0.0349], ["As", 0.6192, 0.3762, 0.0457], ["As", 0.8958, 0.1254, 0.0473], ["As", 0.6234, 0.8914, 0.0416], ["As", 0.8767, 0.6125, 0.0423], ["Ga", 0.0265, 0.2366, 0.0041], ["In", 0.2314, 0.9721, 0.9874], ["Ga", 0.0256, 0.7147, 0.0033], ["In", 0.2404, 0.4881, 0.0002], ["Ga", 0.5162, 0.2223, 0.0114], ["In", 0.7653, 0.0208, 0.9947], ["Ga", 0.4893, 0.8139, 0.9898], ["In", 0.7526, 0.4795, 0.9908], ["O", 0.6297, 0.6729, 0.6567], ["O", 0.8828, 0.0549, 0.95], ["O", 0.2225, 0.283, 0.5137], ["O", 0.6957, 0.8076, 0.8394], ["Sc", 0.8018, 0.7881, 0.7422], ["O", 0.0717, 0.5032, 0.6173], ["O", 0.8298, 0.6384, 0.8203], ["O", 0.6864, 0.2144, 0.8318], ["Sc", 0.855, 0.3163, 0.5413], ["Al", 0.1298, 0.2457, 0.5562], ["Al", 0.7601, 0.052, 0.4923], ["O", 0.148, 0.8567, 0.7895], ["Sc", 0.5782, 0.3303, 0.8093], ["O", 0.0247, 0.0962, 0.8141], ["Al", 0.0231, 0.0626, 0.9365], ["O", 0.3836, 0.0956, 0.6582], ["O", 0.7786, 0.8464, 0.6856], ["Sc", 0.5023, 0.9665, 0.5536], ["O", 0.0397, 0.6575, 0.5643], ["Al", 0.1876, 0.5787, 0.7095], ["Al", 0.303, 0.6373, 0.5344], ["O", 0.4274, 0.6282, 0.7429], ["Al", 0.0058, 0.5051, 0.5661], ["Sc", 0.3445, 0.7835, 0.75], ["O", 0.5572, 0.683, 0.8076], ["Al", 0.0885, 0.7349, 0.7646], ["Al", 0.9006, 0.3005, 0.7338], ["O", 0.342, 0.0904, 0.7521], ["O", 0.6206, 0.3142, 0.7521], ["Sc", 0.7784, 0.8453, 0.5503], ["O", 0.5721, 0.804, 0.5754], ["Al", 0.8789, 0.342, 0.9189], ["Sc", 0.9937, 0.7943, 0.5974], ["O", 0.563, 0.6184, 0.8832], ["Sc", 0.6081, 0.4578, 0.8955], ["Al", 0.6709, 0.6506, 0.8438], ["Al", 0.5512, 0.9388, 0.7208], ["Al", 0.9946, 0.5731, 0.6583], ["O", 0.0942, 0.0563, 0.4804], ["Al", 0.065, 0.9666, 0.5295], ["O", 0.4423, 0.4596, 0.8058], ["O", 0.2451, 0.4903, 0.7478], ["Sc", 0.7002, 0.1663, 0.7305], ["O", 0.051, 0.5378, 0.7055], ["Sc", 0.3353, 0.3563, 0.8361], ["Al", 0.5291, 0.0968, 0.6484], ["O", 0.193, 0.4583, 0.8388], ["O", 0.3085, 0.6817, 0.8158], ["Al", 0.8241, 0.9638, 0.6578], ["O", 0.9859, 0.2416, 0.6935], ["O", 0.2524, 0.356, 0.9542], ["O", 0.8008, 0.0346, 0.8553], ["O", 0.8227, 0.1594, 0.5213], ["O", 0.9643, 0.9402, 0.6392], ["O", 0.4397, 0.2287, 0.8163], ["O", 0.6322, 0.5384, 0.9513], ["O", 0.8553, 0.9006, 0.7881], ["Al", 0.859, 0.2167, 0.6628], ["O", 0.2122, 0.2771, 0.7912], ["Sc", 0.0743, 0.8663, 0.6848], ["Al", 0.4328, 0.6052, 0.8003], ["Sc", 0.7469, 0.5885, 0.6157], ["O", 0.9806, 0.7956, 0.7357], ["Al", 0.3732, 0.3135, 0.9238], ["Al", 0.0402, 0.6909, 0.5108], ["O", 0.8495, 0.3847, 0.4809], ["O", 0.1037, 0.5846, 0.9765], ["O", 0.6963, 0.3098, 0.5632], ["Sc", 0.007, 0.9696, 0.7745], ["O", 0.0045, 0.2951, 0.9493], ["O", 0.0752, 0.6156, 0.7955], ["Al", 0.8188, 0.8939, 0.8406], ["O", 0.7893, 0.3102, 0.6967], ["O", 0.684, 0.9857, 0.5324], ["Sc", 0.4369, 0.0616, 0.8018], ["Al", 0.5344, 0.3257, 0.7079], ["O", 0.0743, 0.107, 0.5571], ["O", 0.9036, 0.308, 0.8682], ["O", 0.2669, 0.2533, 0.8891], ["Al", 0.6268, 0.2112, 0.9391], ["O", 0.0791, 0.8371, 0.4998], ["O", 0.3622, 0.8734, 0.9689], ["O", 0.4533, 0.3884, 0.8872], ["O", 0.8551, 0.54, 0.6531], ["O", 0.2855, 0.7, 0.587], ["O", 0.7655, 0.6552, 0.8953], ["O", 0.8717, 0.1695, 0.6098], ["O", 0.844, 0.1937, 0.7661], ["Sc", 0.166, 0.147, 0.8418], ["Al", 0.596, 0.414, 0.5469], ["O", 0.0814, 0.1446, 0.8962], ["Sc", 0.257, 0.0826, 0.6175], ["Sc", 0.2321, 0.5587, 0.6149], ["O", 0.3506, 0.9642, 0.5851], ["O", 0.1342, 0.8962, 0.576], ["Al", 0.6572, 0.0827, 0.8567], ["O", 0.2561, 0.2501, 0.5876], ["Al", 0.0479, 0.8188, 0.9078], ["Sc", 0.6483, 0.8292, 0.6344], ["O", 0.6, 0.7852, 0.9535], ["O", 0.4495, 0.6156, 0.5177], ["O", 0.5778, 0.9607, 0.6677], ["Al", 0.3229, 0.3471, 0.5505], ["Sc", 0.8025, 0.5082, 0.7859], ["O", 0.1295, 0.1369, 0.9728], ["Al", 0.315, 0.0325, 0.7018], ["O", 0.0464, 0.719, 0.6493], ["O", 0.9309, 0.9443, 0.5591], ["Sc", 0.1636, 0.6202, 0.8476], ["O", 0.7991, 0.0904, 0.6831], ["O", 0.4861, 0.2673, 0.9556], ["O", 0.8861, 0.4802, 0.9442], ["O", 0.0231, 0.3516, 0.5562], ["O", 0.6774, 0.4774, 0.8322], ["Al", 0.5739, 0.8416, 0.8061], ["O", 0.1947, 0.7233, 0.7251], ["O", 0.4584, 0.0074, 0.4993], ["O", 0.0914, 0.1191, 0.6341], ["O", 0.7442, 0.6163, 0.7429], ["O", 0.4165, 0.8701, 0.7983], ["Al", 0.0842, 0.1309, 0.688], ["O", 0.2819, 0.0273, 0.8378], ["O", 0.2116, 0.9573, 0.6723], ["O", 0.648, 0.1544, 0.9888], ["O", 0.2942, 0.542, 0.6735], ["O", 0.5598, 0.0941, 0.5951], ["O", 0.4034, 0.9038, 0.7149], ["O", 0.6376, 0.4819, 0.4973], ["Sc", 0.8655, 0.1854, 0.8294], ["Al", 0.5674, 0.6742, 0.546], ["Sc", 0.7995, 0.5706, 0.511], ["O", 0.3255, 0.8025, 0.5217], ["O", 0.8502, 0.5001, 0.5638], ["O", 0.7483, 0.9602, 0.6101], ["O", 0.0325, 0.015, 0.7175], ["Al", 0.2892, 0.2305, 0.746], ["Al", 0.9866, 0.0594, 0.6003], ["O", 0.2144, 0.1756, 0.7041], ["Sc", 0.2673, 0.8602, 0.8355], ["O", 0.1666, 0.7777, 0.8774], ["O", 0.277, 0.4916, 0.5606], ["Al", 0.9952, 0.5807, 0.9383], ["O", 0.3886, 0.329, 0.7247], ["O", 0.7253, 0.325, 0.9292], ["O", 0.6176, 0.829, 0.7499], ["O", 0.0969, 0.9339, 0.9366], ["O", 0.6588, 0.1162, 0.4603], ["O", 0.5762, 0.0613, 0.7487], ["Al", 0.6405, 0.671, 0.926], ["O", 0.9305, 0.82, 0.8697], ["O", 0.4637, 0.3563, 0.5401], ["Sc", 0.7198, 0.1175, 0.5767], ["O", 0.524, 0.4732, 0.6981], ["O", 0.8088, 0.7429, 0.5978], ["Sc", 0.5972, 0.6228, 0.7129], ["O", 0.6782, 0.7118, 0.5109], ["O", 0.1878, 0.6405, 0.498], ["O", 0.0122, 0.5971, 0.8846], ["O", 0.8827, 0.7313, 0.509], ["Sc", 0.1151, 0.4399, 0.7833], ["Al", 0.3783, 0.484, 0.718], ["Al", 0.2727, 0.8442, 0.5702], ["O", 0.5745, 0.9868, 0.8281], ["O", 0.6035, 0.11, 0.904], ["Al", 0.8903, 0.6721, 0.8677], ["O", 0.9784, 0.7332, 0.9475], ["O", 0.8519, 0.9495, 0.4697], ["O", 0.9872, 0.5435, 0.5023], ["Al", 0.1492, 0.2504, 0.9292], ["O", 0.9404, 0.406, 0.7698], ["O", 0.58, 0.2118, 0.6779], ["O", 0.6145, 0.5502, 0.5735]]}, "definitions": "The barrier for holes is the channel's valence edge less the insulator's, and that for electrons is the insulator's conduction edge less the channel's. By our own rule, the glass's valence edge passes over one filled level for every 20 anions, which in oxides usually puts it 0.2 to 0.7 eV under the highest, and with nitrogen can put it further. Its conduction edge passes over up to as many empty levels that are spread over fewer than ten atoms.", "run_times": ["r²SCAN and HSE06 on the channel's crystal in our DFT code (8 atoms): 279 s on 16 vCPUs (AMD EPYC).", "melt, quench and vibrations of the glass with PET-MAD, 6 runs (120 atoms): 1,468 to 2,858 s each on 4 vCPUs (AMD EPYC, Intel Xeon).", "r²SCAN relaxation of the glass in our DFT code, 6 runs (120 atoms): 139 to 681 s each on 16 vCPUs (AMD EPYC).", "levels of the glass in our DFT code, once with HSE06 and twice with dielectric-dependent PBE0, 6 runs (120 atoms): 236 to 462 s each on 16 vCPUs (AMD EPYC, Intel Xeon).", "melt and quench of the insulator on the channel with PET-MAD, 10 runs (260 atoms): 1,115 to 1,648 s each on 16 vCPUs (AMD EPYC).", "r²SCAN relaxation of the stack in our DFT code, 10 runs (260 atoms): 337 to 635 s each on 16 vCPUs (Intel Xeon)."]}